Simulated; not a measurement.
{"formula": "AgPtIrO6", "space_group": "P-31c", "property": "band gap", "method": {"name": "HSE06, without phonons or spin–orbit coupling", "program": "dft", "known_error": "In our tests HSE06 left no gap in two magnets that are measured to have one of about 1 eV or more."}, "notes": ["The calculation keeps the crystal's symmetry, so it could miss a gap that needs orbitals or charges to order, or atoms to pair.", "Spin–orbit coupling, which is left out, can open a gap in a partly filled 4d or 5d shell.", "An atomic sphere holds only a third to three quarters of a 4d or 5d ion's spin.", "The remaining notes are on the crystal's structure and ground state.", "Without a U, r²SCAN can turn an insulating oxide or halide with moments into a metal.", "The magnetic orders were compared without spin–orbit coupling, which is strong on Ir, and can change which is lowest.", "r²SCAN can give a metal moments that are too large, or that the real one lacks, and can choose the wrong order."], "caution": "The crystal's structure or ground state is in some doubt; see the notes after the results.", "values": {"band_gap_eV": 0.0, "sizes_of_the_largest_moments_within_atomic_spheres_μB": {"Ir": 0.95, "O": 0.28, "Pt": 0.14}}, "structure": {"cell": {"a": 5.219, "c": 9.214}, "sites": [["Ag", "2b", 0, 0, 0], ["Pt", "2c", "1/3", "2/3", 0.25], ["Ir", "2d", "2/3", "1/3", 0.25], ["O", "12i", 0.0076, 0.3733, 0.6358]], "relaxed_in": "r²SCAN", "starting_structure": "a calculated one from the Alexandria database"}, "ground_state": {"method": "r²SCAN", "program": "dft", "energy_above_hull_meV_per_atom": 62, "band_gap_eV": 0.0, "band_gap_with_spin_orbit_eV": 0.0, "magnetic_order": "antiferromagnetic", "kind_of_order_is_decided_in_this_method": false}, "notes_on_the_results": {"notes": ["The remaining notes are on the crystal's structure and ground state.", "The magnetic order is undecided, since the lowest states are too close to rank with confidence.", "In its magnetic order, a distortion strains the crystal by up to 1.4% and shifts atoms by up to 0.03 Å, which is averaged out in the structure that is given."]}, "run_times": {"this_property": ["HSE06 single point with band energies, 2 runs (36 atoms, 45 k-points, bands at 18 k-points, spin-polarised): 32 to 35 min each on 32 vCPUs (AMD EPYC).", "PBEsol+U single point, 4 runs (36 atoms, 6 k-points, spin-polarised): 17 to 35 s each on 4 vCPUs (AMD EPYC), summing to 1.7 min.", "PBEsol+U search for the lowest filling of the orbitals (36 atoms, 6 k-points, spin-polarised, light settings): 52 s on 4 vCPUs (AMD EPYC).", "Together these used 36 vCPU-hours."]}}